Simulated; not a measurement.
{"formula": "CeOBr2", "space_group": "P2_1/m", "property": "spin–orbit splittings at the band edges", "method": {"name": "r²SCAN with spin–orbit coupling", "program": "dft", "known_error": "In our tests on 11 semiconductors with no atom heavier than tellurium, r²SCAN's split-off energies were typically 5% under the measured ones (in Carrier and Wei, arXiv:cond-mat/0403409), while its gaps are usually too narrow, and its spin splittings have had only one test against measurement (Sakano et al., arXiv:1205.3005)."}, "notes": ["The bands, and so the gap, were made self-consistent with spin–orbit coupling, with no atom moved.", "The crystal has an inversion, which with time reversal keeps every level twofold, so no band's spins are split.", "Coordinates of k are in the reciprocal axes of the conventional cell.", "The remaining notes are on the crystal's structure and ground state.", "The gap of a halide in r²SCAN+rVV10 is typically 25 to 35% too narrow, by our tests."], "caution": "The crystal's structure or ground state is in some doubt; see the notes after the results.", "values": {"r²SCAN_gap_without_the_coupling_eV": 1.28, "r²SCAN_gap_with_the_coupling_eV": 1.07, "valence_top_at": "Γ", "conduction_bottom_at": "near k = (0.47, 0.36, −0.39)", "valence_spin_splitting_meV": 0, "valence_spin_splitting_coefficient_α_eV_Å": 0, "conduction_spin_splitting_meV": 0, "conduction_spin_splitting_coefficient_α_eV_Å": 0}, "structure": {"cell": {"a": 6.763, "b": 3.8, "c": 8.536, "beta": 115.84}, "sites": [["Ce", "2e", 0.1309, 0.25, 0.3927], ["O", "2e", 0.8571, 0.25, 0.4728], ["Br", "2e", 0.1578, 0.25, 0.8759], ["Br", "2e", 0.5819, 0.25, 0.7026]], "relaxed_in": "r²SCAN+rVV10", "starting_structure": "a guess, made by putting other elements into another crystal's structure, and relaxing or resizing it with learned potentials"}, "ground_state": {"method": "r²SCAN+rVV10", "program": "dft", "energy_above_hull_meV_per_atom": 0, "magnetic_order": "none"}, "notes_on_the_results": {"notes": ["Without the coupling, neither edge is a threefold level that lies clear of the other bands, so no split-off energy is given.", "The remaining notes are on the crystal's structure and ground state.", "The crystal's relaxation moved far from the starting structure."]}, "run_times": {"this_property": ["r²SCAN single point, 2 runs (8 atoms): 5 s (50 k-points) and 8 s (200 k-points) on 4 vCPUs (AMD EPYC).", "r²SCAN single point with band energies, 3 runs (8 atoms, 50 k-points): from 5 s (bands at 20 k-points) to 10 s (bands at 118 k-points) on 4 vCPUs (AMD EPYC), summing to 23 s.", "r²SCAN+SOC single point with band energies (8 atoms, 50 k-points, with a search for the band edges over many further k-points): 7 s on 16 vCPUs (AMD EPYC).", "Together these used 4.3 vCPU-minutes."]}}